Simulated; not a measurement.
{"formula": "BiMnIn2S6", "space_group": "P-1", "property": "lattice thermal conductivity", "of": {"temperature_K": 300}, "method": {"name": "the phonons' Boltzmann equation with three-phonon, four-phonon and isotope scattering but none by spins, and wave-like tunnelling between branches, on forces from r²SCAN", "program": "The DFT code, phono3py 4.13 and FourPhonon 1.3, with our own scripts for the force constants", "known_error": "In our tests near 300 K, some in PBEsol, crystals that were too anharmonic for this method or had imaginary modes came out at 0.3 to 4 times the measured value."}, "notes": ["The crystal is taken as perfectly ordered, and any mixing of its elements on one kind of site, as in a solid solution, would usually lower the conductivity, and greatly if their masses differ widely.", "The forces are those of the antiferromagnetic state that was calculated, at 0 K. Heat that the spins carry is left out, and so is their scattering of phonons. That scattering would lower the lattice's part, above all where the spins are disordered. In our test at 300 K, MnF₂, MnO and MnTe, and NiO and Fe₂O₃ with a U, came out at 0.7 to 1.4 times their measured conductivities, but Cr₂O₃ at 3.4 times.", "An element's sites are numbered in the order in which the structure lists them.", "Wavevectors q are in the reciprocal axes of the conventional cell.", "The vibrations are calculated without spin–orbit coupling, which can shift them with such heavy atoms.", "The remaining notes are on the crystal's structure and ground state.", "Without spin–orbit coupling, the gap in r²SCAN of a compound of Pb, Bi or Po can be far wider than the real one, as it is in PbTe and Bi₂Te₃.", "r²SCAN can choose the wrong magnetic order, or give one to a crystal that really has none."], "caution": "Some of these results are doubtful; see the notes after them.", "structure": {"cell": {"a": 6.741, "b": 8.269, "c": 8.802, "alpha": 87.78, "beta": 81.29, "gamma": 83.08}, "sites": [["Bi", "2i", 0.2454, 0.0947, 0.403], ["Mn", "2i", 0.2494, 0.7383, 0.7705], ["In", "2i", 0.2073, 0.5875, 0.2599], ["In", "2i", 0.2909, 0.2312, 0.9151], ["S", "2i", 0.0739, 0.1247, 0.138], ["S", "2i", 0.1347, 0.4699, 0.7799], ["S", "2i", 0.1376, 0.7724, 0.4841], ["S", "2i", 0.3448, 0.0137, 0.7135], ["S", "2i", 0.3679, 0.7333, 0.0347], ["S", "2i", 0.4336, 0.3695, 0.3651]], "relaxed_in": "r²SCAN", "starting_structure": "a calculated one from the Alexandria database"}, "values": {"conductivity_W_per_m_K": null}, "ground_state": {"method": "r²SCAN", "program": "dft", "energy_above_hull_meV_per_atom": 94, "magnetic_order": "antiferromagnetic"}, "notes_on_the_results": {"notes": ["The conductivity isn't settled, since at 300 K the calculated widths of its phonons are on average 8.8% of their frequencies, and we trust this perturbation theory only up to 8%. The fitted force constants give no imaginary phonon.", "The solution itself came to 0.80 W/(m K), as a mean over directions. That and the figures below may be far off, and count as no values. In our tests, crystals that were too anharmonic mostly came out at 0.4 to 0.9 times their measured conductivities, but CuI at 4 times. The force constants were fitted to the forces in 70 randomly displaced supercells, without the long-range forces of Born charges, which couldn't be calculated.", "By direction, the solution came to 1.04 W/(m K) along a, 0.69 along b and 0.65 along c. These values by direction aren't settled, since the mesh of phonons is too coarse for them.", "The heat capacity is 1.59 MJ/(m³ K). In displacements as large as classical thermal motion's, the cubic forces are 21% of the harmonic ones. The strongest bonds set that figure, which says little of a loosely held atom. Over all the modes, most of which carry little heat, the phonons' widths are on average 8.8% of their frequencies. Four-phonon collisions make 20% of the scattering of those that carry the heat.", "Half of the heat is carried by phonons below 22 cm⁻¹, and nine tenths below 107, in a spectrum that reaches 348. Half is carried by free paths of over 43 nm, in modes that hold 0.19% of the heat capacity. Half is carried by phonons that are faster than 2.1 km/s, and half by those that live longer than 17 ps. These medians follow whichever modes still carry the heat, so more scattering can raise them.", "By frequency, in steps of 20 cm⁻¹ from zero, the shares of the heat are 33, 46, 5, 4, 2, 2, 1, 1, 2 and 2%, with 4% above 200. By branch, counted from the lowest at each wavevector, the first 6 carry 28, 32, 19, 2, 1 and 0%, and the other 54 together 18%.", "These are the 8 modes with the largest shares of the heat on this mesh of 343 wavevectors, each with its number of equivalent wavevectors, its frequency, speed and lifetime, and their joint share: branch 3 at q = (1/7, 0, 0), ×2, 33 cm⁻¹, 4.4 km/s, 14 ps, 5.3%; branch 2 at q = (0, 1/7, 0), ×2, 13 cm⁻¹, 2.2 km/s, 66 ps, 4.7%; branch 1 at q = (1/7, 0, 0), ×2, 16 cm⁻¹, 2.1 km/s, 53 ps, 4.5%; branch 3 at q = (0, 0, 1/7), ×2, 21 cm⁻¹, 3.8 km/s, 23 ps, 4.4%; branch 1 at q = (0, 0, 1/7), ×2, 11 cm⁻¹, 2.1 km/s, 65 ps, 3.9%; branch 3 at q = (0, 1/7, 0), ×2, 22 cm⁻¹, 3.7 km/s, 18 ps, 3.8%; branch 2 at q = (1/7, 0, 0), ×2, 17 cm⁻¹, 2.5 km/s, 32 ps, 3.7%; branch 2 at q = (0, 0, 1/7), ×2, 12 cm⁻¹, 2.3 km/s, 50 ps, 3.6%. The modes nearest Γ also stand for the longer waves that the mesh misses, so their shares, and those of the lowest frequencies, depend on the mesh. The four-phonon rates are sampled at random, so the lifetime and share of a mode that is scattered mostly that way can be far off.", "It would be 23% higher without four-phonon scattering, the same with one isotope of each element, and the same by relaxation times. Tunnelling between modes gives 29% of it, or 0.24 W/(m K), which is left out of the shares of the heat above. Our own correction for the longest sound waves, which phono3py's mesh samples poorly, gives 16% of the conductivity. In grains of 100 nm, whose walls scatter every phonon, it is 0.62 W/(m K), or 77% as much. That includes 0.24 W/(m K) of tunnelling, which was calculated again with the walls' scattering added to the modes' widths. Of the heat in those grains, tunnelling aside, half is carried below 28 cm⁻¹ and nine tenths below 169, and the lowest three branches carry 69%. Tunnelling isn't calculated again for the mean values without four-phonon scattering and with one isotope of each element, but is held at 0.24 W/(m K).", "By the fitted force constants, the lowest optical mode at Γ is 40 cm⁻¹, with 65% of its kinetic energy on Bi, 19% on In (12% on In1) and 15% on S; and the lowest mode of the waves that double the cell, at q = (0, 1/2, 1/2), is 29 cm⁻¹, with 39% of its kinetic energy on Bi, 30% on S (13% on S2) and 23% on In (12% on In2 and 11% on In1). Under 40 cm⁻¹ the fit can be off by tens of cm⁻¹, and can hide a weak instability. A mode can be low because its atoms are heavy, so these shares needn't show which atom is held most loosely.", "At 300 K its phonons are strongly damped. Heat then also shifts their frequencies, which is left out, and can change the value by a third or more.", "A separate calculation of its harmonic spectrum, by frozen waves, found no imaginary mode at its own wavevectors.", "The remaining notes are on the crystal's structure and ground state.", "The crystal's relaxation began in space group C2/c with 20 atoms in the primitive cell, and didn't keep that symmetry.", "The ground state's band edges weren't searched for again with spin–orbit coupling, so its gap with that may be too wide."]}, "run_times": {"this_property": ["Drawing of randomly displaced supercells: 4 s on 4 vCPUs (AMD EPYC).", "r²SCAN single point, 72 runs (spin-polarised): from 57 s (120 atoms, 2×2×2 k-mesh) to 12 min (200 atoms, 2×2×2 k-mesh) on 16 vCPUs, summing to 7.2 h.", "r²SCAN single point, 2 runs (200 atoms, 12 k-points, spin-polarised): 6.0 to 6.7 min each on 32 vCPUs (Intel Xeon).", "PBEsol+U single point, 3 runs (40 atoms, spin-polarised): from 11 s (12 k-points) to 1.9 min (120 k-points) on 16 vCPUs (Intel Xeon), summing to 2.5 min.", "PBEsol+U search for the lowest filling of the orbitals (40 atoms, 4 k-points, spin-polarised, light settings): 74 s on 4 vCPUs (Intel Xeon).", "PBEsol+U relaxation, 2 runs (40 atoms, spin-polarised): 68 s (48 k-points, 2 steps) and 95 s (24 k-points, 9 steps) on 16 vCPUs (Intel Xeon).", "PBEsol+U single point with band energies (40 atoms, 120 k-points, bands at 154 k-points, spin-polarised): 4.3 min on 16 vCPUs (Intel Xeon).", "phono3py and FourPhonon, phonon Boltzmann transport with three-phonon scattering and randomly sampled four-phonon processes, after a fit of force constants to given forces (20 atoms, 343 three-phonon q-points): 11 min on 16 vCPUs (AMD EPYC).", "Together these used 127 vCPU-hours."]}}